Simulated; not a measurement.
{"formula": "NiMgV2O7", "space_group": "P2_1/c", "property": "random alloy", "of": {"alloy": "(Ni1-xMgx)2V2O7", "x": 0.5}, "method": {"name": "r²SCAN+U (U = 2.4 eV on Ni and 1 eV on V) on a special quasirandom cell of 88 atoms, at 0 K and without the entropy of mixing; the gap is HSE06's without spin–orbit coupling, from that cell's highest filled level to its lowest empty one", "program": "The DFT code, and icet 4.0 for the arrangement", "known_error": "In our tests on 44 magnetic insulators of 3d metals, HSE06 missed the measured gap, mostly an edge of absorption, by 0.7 eV on average, and was usually too wide."}, "notes": ["The gap is that of one small arrangement, whose outermost levels may lie on a few atoms, so it can differ in a larger cell.", "r²SCAN+U can choose the wrong magnetic order for an end member, or give one to a crystal that really has none.", "In so small a cell the nearest of the shared sites are filled in an ordered way, and not at random.", "The distances are means over each shared site's 6 nearest atoms.", "Ni is spread evenly over 2 kinds of site, though real atoms may prefer one.", "The formation energy is relative to hcp Mg, Ni's fitted energy, V's fitted energy and O₂'s fitted energy."], "structure": {"cell": {"a": 6.567, "b": 8.34, "c": 9.404, "beta": 100.25}, "sites": [[{"Ni": 0.5, "Mg": 0.5}, "4e", 0.1462, 0.1213, 0.4636], [{"Ni": 0.5, "Mg": 0.5}, "4e", 0.3049, 0.1119, 0.1801], ["V", "4e", 0.1939, 0.0194, 0.8135], ["V", "4e", 0.3611, 0.7412, 0.0313], ["O", "4e", 0.0278, 0.0815, 0.2475], ["O", "4e", 0.1481, 0.6212, 0.9942], ["O", "4e", 0.1701, 0.131, 0.9597], ["O", "4e", 0.2541, 0.1409, 0.6827], ["O", "4e", 0.3214, 0.6265, 0.6521], ["O", "4e", 0.3945, 0.63, 0.3766], ["O", "4e", 0.4282, 0.1284, 0.3968]], "relaxed_in": "r²SCAN+U", "starting_structure": "one between the relaxed Ni2V2O7 and Mg2V2O7, both begun in the structure of Ni2V2O7, which is a measured one from the Crystallography Open Database"}, "values": {"band_gap_eV": 4.13, "mixing_energy_meV_per_atom": 0.0, "interaction_parameter_eV_per_shared_site": 0.001, "formation_energy_eV_per_atom": -2.339, "net_spin_moment_μB_per_atom": 0.0, "mean_sizes_of_spin_moments_in_atomic_spheres_μB": {"Ni": 1.69}, "density_g_per_cm3": 3.89, "volume_Å3_per_atom": 11.52, "volume_above_vegards_law_percent": -0.1, "mean_nearest_neighbour_distances_Å": {"Ni–O": 2.06, "Mg–O": 2.08}}, "ground_state": {"method": "r²SCAN+U", "program": "dft", "energy_above_hull_meV_per_atom": 0}, "notes_on_the_results": {"notes": ["The cell's spins were started in the antiferromagnetic order that was found for Ni2V2O7. No other start was tried, so a lower state may exist, and a real alloy's spins may be disordered. The mixing energy is taken from each end member's own lowest state, which for Mg2V2O7 has no moments.", "The search for the arrangement kept half of the Mg atoms on the sites of each direction of spin, as a random alloy has them on average. The cell is partly ordered, since its pairs' correlations miss a random alloy's by up to 1.00, so its mixing energy may differ from a random alloy's.", "The structure is the supercell's average, in Ni2V2O7's symmetry, and the atoms lie up to 0.03 Å from its sites. A learned potential took the relaxation's first steps, and DFT finished it."]}, "run_times": {"this_property": ["The learned potential PET-OMat, first guess at the structure, which DFT may not use, 2 runs (44 atoms): 14 to 20 s each on 4 vCPUs (AMD EPYC).", "r²SCAN+U single point, 3 runs (44 atoms, spin-polarised): from 74 s (24 k-points) to 4.3 min (72 k-points) on 4 vCPUs, summing to 8.6 min.", "r²SCAN+U single point, 57 runs: from 7 s (44 atoms, 24 k-points, light settings) to 7.6 min (88 atoms, 48 k-points, spin-polarised) on 16 vCPUs, summing to 33 min.", "r²SCAN+U relaxation, 2 runs (spin-polarised, 6 steps): 58 s (44 atoms, 24 k-points) and 4.0 min (88 atoms, 18 k-points) on 16 vCPUs (Intel Xeon).", "r²SCAN+U single point with band energies (44 atoms, 72 k-points, bands at 72 k-points, spin-polarised): 7 s on one H100 GPU.", "r²SCAN+U single point with band energies (44 atoms, 72 k-points, bands at 17 k-points, spin-polarised): 3.8 min on 4 vCPUs (AMD EPYC 9R45).", "r²SCAN+U single point with band energies, 3 runs (spin-polarised): from 63 s (44 atoms, 72 k-points, bands at 20 k-points) to 26 min (88 atoms, 48 k-points, bands at 37 k-points) on 16 vCPUs, summing to 34 min.", "r²SCAN+U single point, 2 runs (44 atoms): 18 s (72 k-points) and 19 s (24 k-points, spin-polarised) on 16 vCPUs (AMD EPYC).", "r²SCAN+U relaxation (44 atoms, 24 k-points, 6 steps): 25 s on 16 vCPUs (AMD EPYC).", "r²SCAN+U single point with band energies, 3 runs (44 atoms, 72 k-points): from 21 s (bands at 34 k-points) to 36 s (bands at 71 k-points) on 16 vCPUs (AMD EPYC), summing to 87 s.", "The learned potential PET-OMat, relaxations of the shaken end members, with the choice of their supercell (88 atoms): 72 s on 4 vCPUs (AMD EPYC).", "icet and the learned potential PET-OMat, search for a special quasirandom structure, and its relaxation to start DFT from, 2 runs (88 atoms): 70 to 73 s each on 4 vCPUs (AMD EPYC).", "HSE06 single point (88 atoms, 8 k-points, spin-polarised): 11 min on 32 vCPUs (Intel Xeon).", "Together these used 27 vCPU-hours and 7 s of an H100.", "Its runs, timed or not, include those on its pure end members."]}}